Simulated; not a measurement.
{"formula": "Sr3Ga10GeO20", "space_group": "C2/m", "property": "spin–orbit splittings at the band edges", "method": {"name": "r²SCAN with spin–orbit coupling", "program": "dft", "known_error": "In our tests on 11 semiconductors with no atom heavier than tellurium, r²SCAN's split-off energies were typically 5% under the measured ones (in Carrier and Wei, arXiv:cond-mat/0403409), while its gaps are usually too narrow, and its spin splittings have had only one test against measurement (Sakano et al., arXiv:1205.3005)."}, "notes": ["The bands, and so the gap, were made self-consistent with spin–orbit coupling, with no atom moved.", "The crystal has an inversion, which with time reversal keeps every level twofold, so no band's spins are split.", "Coordinates of k are in the reciprocal axes of the conventional cell.", "The remaining notes are on the crystal's structure and ground state.", "The gap in r²SCAN is typically 20 to 30% too narrow, by our tests."], "values": {"r²SCAN_gap_without_the_coupling_eV": 3.42, "r²SCAN_gap_with_the_coupling_eV": 3.42, "valence_top_at": "near k = (1.22, 0, −0.39)", "conduction_bottom_at": "Γ", "valence_spin_splitting_meV": 0, "valence_spin_splitting_coefficient_α_eV_Å": 0, "conduction_spin_splitting_meV": 0, "conduction_spin_splitting_coefficient_α_eV_Å": 0}, "structure": {"cell": {"a": 15.546, "b": 11.638, "c": 5.071, "beta": 108.46}, "sites": [["Sr", "2a", 0, 0, 0], ["Sr", "4i", 0.2774, 0, 0.288], ["Ga", "4h", 0, 0.3678, 0.5], ["Ga", "8j", 0.1385, 0.2853, 0.1671], ["Ga", "8j", 0.1427, 0.1357, 0.6555], ["Ge", "2b", 0, 0.5, 0], ["O", "4i", 0.0933, 0, 0.4988], ["O", "4i", 0.4343, 0, 0.6203], ["O", "8j", 0.0723, 0.3854, 0.896], ["O", "8j", 0.0814, 0.2545, 0.431], ["O", "8j", 0.1412, 0.1411, 0.0166], ["O", "8j", 0.2405, 0.3648, 0.3469]], "relaxed_in": "r²SCAN", "starting_structure": "a guess, made by putting other elements into another crystal's structure, and relaxing or resizing it with learned potentials"}, "ground_state": {"method": "r²SCAN", "program": "dft", "energy_above_hull_meV_per_atom": 7, "magnetic_order": "none"}, "notes_on_the_results": {"notes": ["Without the coupling, neither edge is a threefold level that lies clear of the other bands, so no split-off energy is given."]}, "run_times": {"this_property": ["r²SCAN+SOC single point with band energies (34 atoms, 24 k-points, with a search for the band edges over many further k-points): 34 s on 16 vCPUs (AMD EPYC)."]}}